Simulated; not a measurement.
{"series": "Zn adatoms on faces of Co", "what_changes": "the face", "about": "These values are gathered from the members' own records, and the series may have further members that aren't given here. A pair of members is compared in the methods that have both. The methods disagree on it if two put it in opposite orders, each by more than any stated margin, and it's otherwise too close to tell if one is within that margin. Signs are counted likewise. A percentage is null where the mean size is within the margin. Agreement between methods doesn't show that they're right.", "quantities": [{"quantity": "barrier for hopping, in the easiest direction, in eV", "methods_and_checks": ["Plane-wave PAW in the DFT code. Sites and paths were searched on a learned potential that was corrected to each member's first method, and were converged in every semilocal one, while any hybrid's values are single points. A barrier for hopping is the highest saddle on the lowest route that was found from the adatom's lowest site to a copy of it, less that site's energy. On flat faces, mostly of metals, r²SCAN+rVV10's barriers have a median error of 26% against 87 measurements, which misses our mark of 20%."], "members": [{"member": "Co(0001)", "RPBE": 0.048, "r²SCAN+rVV10": 0.076}, {"member": "Co(10-10)", "note": "Its own record lists a doubt.", "RPBE": 0.121, "r²SCAN+rVV10": 0.096}, {"member": "fcc Co(100)", "note": "Its own record lists a doubt.", "RPBE": 0.253, "r²SCAN+rVV10": 0.355}, {"member": "fcc Co(111)", "RPBE": 0.043, "r²SCAN+rVV10": 0.074}], "agreement": {"margin": 0.02, "r²SCAN+rVV10 against RPBE": {"on_each_member's_sign": {"agree": 4, "disagree": 0}, "on_each_pair's_order": {"agree": 4, "disagree": 0, "too_close_to_tell": 2}, "mean_difference": 0.034, "mean_absolute_difference_as_percent_of_the_mean_size": 40.0, "mean_absolute_difference_in_changes_between_members_as_percent_of_their_mean_size": 54.6}}}, {"quantity": "adsorption energy, in eV", "methods_and_checks": ["Plane-wave PAW in the DFT code. Sites and paths were searched on a learned potential that was corrected to each member's first method, and were converged in every semilocal one, while any hybrid's values are single points. An adsorption energy is from the clean slab and the free atom, and is negative where the atom binds. Against 26 measured adsorption energies of metal atoms, nearly all on metals, r²SCAN+rVV10's median error is 26% (0.53 eV; always guessing the measured median gives 15%), and it binds too strongly in 21. That misses our mark of 10%."], "members": [{"member": "Co(0001)", "RPBE": -0.919, "r²SCAN+rVV10": -1.764}, {"member": "Co(10-10)", "note": "Its own record lists a doubt.", "RPBE": -1.18, "r²SCAN+rVV10": -1.984}, {"member": "fcc Co(100)", "note": "Its own record lists a doubt.", "RPBE": -1.017, "r²SCAN+rVV10": -1.697}, {"member": "fcc Co(111)", "RPBE": -0.951, "r²SCAN+rVV10": -1.866}], "agreement": {"margin": 0.02, "r²SCAN+rVV10 against RPBE": {"on_each_member's_sign": {"agree": 4, "disagree": 0}, "on_each_pair's_order": {"agree": 4, "disagree": 2}, "mean_difference": -0.811, "mean_absolute_difference_as_percent_of_the_mean_size": 79.8, "mean_absolute_difference_in_changes_between_members_as_percent_of_their_mean_size": 87.9}}}]}